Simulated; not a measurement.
{"formula": "Ta2Se", "space_group": "P4/nmm", "property": "surface energy and work function", "of": {"face": "(0 0 1)", "termination": "Se, with Ta at 1.21 Å beneath it as cut"}, "method": {"name": "r²SCAN+rVV10 on a slab", "program": "dft", "known_error": "In our r²SCAN tests, work functions were 0.2 eV too low on average and up to 0.7 (37 faces of 16 crystals), and five elements' mean surface energies within 21% of measurement; compounds' are untested."}, "notes": ["The surface stress is rough: in our test on one face of a metal, it went from 0.8 to 1.9 N/m with the mesh and the thickness.", "Layers, chains or molecules can stay where the learned potential left them, with forces under the limit, so the outer atoms' moves are unsure.", "The cut breaks no bond between nearest neighbours.", "The slab is bare and stoichiometric. A learned potential (PET-OMat) chose its cut and starting positions, from which r²SCAN+rVV10 relaxed it. A reconstruction may have been missed, and no other thickness was tried.", "The values leave out spin–orbit coupling."], "caution": "The crystal's structure or ground state is in some doubt; see the notes after the results.", "structure": {"origin_choice": 2, "cell": {"a": 3.367, "c": 9.984}, "sites": [["Ta", "2c", 0.25, 0.25, 0.0763], ["Ta", "2c", 0.25, 0.25, 0.7605], ["Se", "2c", 0.25, 0.25, 0.3605]], "relaxed_in": "r²SCAN+rVV10", "starting_structure": "a measured one from the Crystallography Open Database", "slab": {"atoms": 12, "thickness_A": 20.0, "surface_cell": {"a": 3.37, "b": 3.37, "gamma": 90.0}}}, "values": {"surface_energy_J_per_m2": 0.27, "cleavage_energy_meV_per_A2": 34.2, "work_function_eV": 3.75, "tensile_surface_stress_averaged_over_directions_N_per_m": 0.2, "outer_atoms_move_out_from_slab_middle_A": {"Se": 0.03}}, "ground_state": {"method": "r²SCAN+rVV10", "program": "dft", "energy_above_hull_meV_per_atom": 0, "magnetic_order": "none"}, "notes_on_the_results": {"notes": ["The remaining notes are on the crystal's structure and ground state.", "Learned potentials relaxed some other structures of this formula and put them higher, and DFT didn't calculate them, so one may still be lower."]}, "run_times": {"this_property": ["The learned potential PET-OMat, first guess at the structure, which DFT may not use (6 atoms): 10 s on 4 vCPUs (AMD EPYC).", "The learned potential PET-OMat, screening and relaxations of candidate slabs (at most 112 atoms, 14 faces): 2.7 min on 16 vCPUs (AMD EPYC).", "r²SCAN+rVV10 relaxation in a fixed cell (12 atoms, 121 k-points, cell with vacuum, 4 steps): 34 s on 16 vCPUs (AMD EPYC).", "r²SCAN+rVV10 single point, 2 runs: 6 s (6 atoms, 2,023 k-points) and 10 s (12 atoms, 289 k-points, cell with vacuum) on 16 vCPUs (AMD EPYC).", "Together these used 58 vCPU-minutes."]}}